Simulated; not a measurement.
{"formula": "BiInTa2O8", "space_group": "P-1", "property": "effective masses", "method": {"name": "r²SCAN without spin–orbit coupling or phonons, as the bare bands' conductivity masses, averaged over each edge's carriers at 300 K", "program": "The DFT code and BoltzTraP2 26.3.1"}, "notes": ["A carrier's mass is the harmonic mean over directions.", "The distance to the next band is the least at one k-point, among the states within 0.1 eV of the edge.", "Spin–orbit coupling on its heavy atoms can change the masses markedly.", "Coordinates of k are in the reciprocal axes of the conventional cell.", "The remaining notes are on the crystal's structure and ground state.", "With spin–orbit coupling a gap in r²SCAN is usually too narrow, so it needn't be nearer the real one than the gap without."], "caution": "Some of these results are doubtful; see the notes after them.", "structure": {"cell": {"a": 5.368, "b": 7.643, "c": 7.599, "alpha": 79.32, "beta": 91.86, "gamma": 88.59}, "sites": [["Bi", "2i", 0.2523, 0.3693, 0.3799], ["In", "2i", 0.2814, 0.8666, 0.3183], ["Ta", "2i", 0.2212, 0.3196, 0.8458], ["Ta", "2i", 0.2481, 0.8255, 0.8209], ["O", "2i", 0.0687, 0.1037, 0.301], ["O", "2i", 0.0089, 0.3153, 0.6123], ["O", "2i", 0.0886, 0.8008, 0.0625], ["O", "2i", 0.1354, 0.5643, 0.8286], ["O", "2i", 0.3682, 0.0595, 0.8218], ["O", "2i", 0.4306, 0.2917, 0.057], ["O", "2i", 0.5241, 0.6254, 0.3348], ["O", "2i", 0.4109, 0.8213, 0.5941]], "relaxed_in": "r²SCAN", "starting_structure": "a calculated one from the Materials Project"}, "values": {"electron_mass_mₑ": 2.2, "electron_masses_by_direction_mₑ": {"at 8° from [11−1]": 1.2, "at 12° from [1−10]": 3.3, "at 19° from [101]": 3.6}, "electron_density_of_states_mass_mₑ": 5.8, "effective_density_of_conduction_states_at_300_K_per_cm3": 3.5e+20, "conduction_bottom_at": "zone-boundary point k = (0, 0.5, 0.5)", "distance_to_the_next_conduction_band_eV": 0.05, "hole_mass_mₑ": 6.1, "hole_masses_by_direction_mₑ": {"at 15° from [1−1−1]": 4.1, "at 19° from [110]": 5.1, "at 24° from [1−11]": 20}, "hole_density_of_states_mass_mₑ": 10, "effective_density_of_valence_states_at_300_K_per_cm3": 7.9e+20, "valence_top_at": "near k = (0.34, 0.09, −0.01)", "distance_to_the_next_valence_band_eV": 0.06}, "ground_state": {"method": "r²SCAN", "program": "dft", "energy_above_hull_meV_per_atom": 29, "magnetic_order": "none"}, "notes_on_the_results": {"notes": ["HSE06 puts the valence top at zone-boundary point k = (0, 0.5, 0.5), so the holes' masses may differ from these.", "The remaining notes are on the crystal's structure and ground state.", "The crystal's relaxation moved far from the starting structure.", "Without spin–orbit coupling, a wide gap in r²SCAN of an oxide of Bi is typically within about 10% of the measured edge of absorption."], "on_the_method": {"known_error": "We have no test on bands as narrow as its holes', whose masses depend strongly on the functional, and whose real carriers often hop as small polarons."}}, "run_times": {"this_property": ["r²SCAN single point with band energies, 5 runs (24 atoms, 36 k-points): from 15 s (bands at 100 k-points) to 47 s (bands at 320 k-points) on 16 vCPUs (AMD EPYC), summing to 2.3 min.", "r²SCAN single point with band energies (24 atoms, 36 k-points, bands at 1 k-point): 18 s on 4 vCPUs (AMD EPYC).", "BoltzTraP2, band interpolation and Boltzmann transport (24 atoms, 5 bands, 639 irreducible k-points): 7 s on 4 vCPUs (Intel Xeon).", "Together these used 39 vCPU-minutes."]}}